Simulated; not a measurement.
{"formula": "BaY2S4", "space_group": "Cmcm", "property": "electric field gradients and quadrupole couplings", "method": {"name": "r²SCAN+rVV10", "program": "dft", "known_error": "In our tests on 74 crystals, 83 quadrupole couplings of various elements lay typically 10% from the measured ones, and within 25% four times in five, though small ones can be far off."}, "notes": ["The gradients are for atoms at rest. Vzz is the tensor's principal value of largest size. A coupling is the size of eQVzz/h, for the isotope's tabulated quadrupole moment Q (Stone, IAEA, INDC(NDS)-0833, 2021). A site's number counts its element's sites in the structure's order.", "The remaining notes are on the crystal's structure and ground state.", "The gap in r²SCAN+rVV10 is typically 20 to 30% too narrow, by our tests."], "caution": "The crystal's structure or ground state is in some doubt; see the notes after the results.", "values": {"sites": {"Ba": {"Vzz_1e21_V_per_m2": 7.27, "asymmetry": 0.26, "isotope": "137Ba", "quadrupole_coupling_size_MHz": 41.5, "highest_NQR_line_MHz": 21.0}, "Y": {"Vzz_1e21_V_per_m2": -5.35, "asymmetry": 0.43}, "S1": {"Vzz_1e21_V_per_m2": 2.11, "asymmetry": 0.46, "Vzz_axis": "along a", "isotope": "33S", "quadrupole_coupling_size_MHz": 3.53, "highest_NQR_line_MHz": 1.83}, "S2": {"Vzz_1e21_V_per_m2": -1.72, "asymmetry": 0.39, "Vzz_axis": "along a", "isotope": "33S", "quadrupole_coupling_size_MHz": 2.89, "highest_NQR_line_MHz": 1.48}, "S3": {"Vzz_1e21_V_per_m2": -2.1, "asymmetry": 0.08, "Vzz_axis": "towards a neighbouring Y", "isotope": "33S", "quadrupole_coupling_size_MHz": 3.52, "highest_NQR_line_MHz": 1.76}}}, "structure": {"cell": {"a": 4.026, "b": 13.143, "c": 13.567}, "sites": [["Ba", "4c", 0, 0.1108, 0.25], ["Y", "8f", 0, 0.3653, 0.0671], ["S", "4a", 0, 0, 0], ["S", "4c", 0, 0.4358, 0.25], ["S", "8f", 0, 0.2671, 0.6107]], "relaxed_in": "r²SCAN+rVV10", "starting_structure": "a calculated one from the Alexandria database"}, "ground_state": {"method": "r²SCAN+rVV10", "program": "dft", "energy_above_hull_meV_per_atom": 29, "magnetic_order": "none"}, "notes_on_the_results": {"notes": ["By Löwdin's projections, S1's p orbital along the axis of Vzz holds 1.60 electrons, and the two across it 1.64 each on average; S2's p orbital along the axis of Vzz holds 1.64 electrons, and the two across it 1.60 each on average; S3's p orbital along the axis of Vzz holds 1.63 electrons, and the two across it 1.59 each on average. These counts move charge from anions to cations, so they compare only between sites with like neighbours, and to about 0.03 electron. In our tests an imbalance of under 0.2 electron followed the gradient poorly.", "The remaining notes are on the crystal's structure and ground state.", "The crystal lies 29 meV per atom above another structure of this formula, one from the Materials Project in space group Pnma."]}, "run_times": {"this_property": ["r²SCAN+rVV10 single point with electric field gradients (14 atoms, 108 k-points): 18 s on 4 vCPUs (AMD EPYC).", "r²SCAN+rVV10 single point (14 atoms, 108 k-points): 24 s on 4 vCPUs (AMD EPYC).", "Together these used 2.8 vCPU-minutes."]}}